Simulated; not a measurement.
{"formula": "Co4Ga3Ge", "space_group": "P4/mmm", "property": "plasma frequency and Fermi velocity", "method": {"name": "r²SCAN", "program": "The DFT code and BoltzTraP2 26.3.1", "known_error": "In our tests on 28 metals, its plasma frequencies missed the measured ones by 13% in the median and were mostly too high, most of all in the magnets Fe and FeSn, at 1.7 and 2.6 times the measured."}, "notes": ["BoltzTraP2 interpolated the bands from 1309 irreducible k-points. The sums over the Fermi surface are at 300 K, without spin–orbit coupling. The plasma frequency is Drude's, unscreened. All electrons are taken to have one mean free path λ, which isn't calculated. Correlations that make electrons heavier are left out.", "These are the figures of the magnetic order that is given, and can change much with that order.", "The remaining notes are on the crystal's structure and ground state.", "r²SCAN puts the magnetic metals Cr, Fe and Co too low in energy beside many of their compounds, so one that has been made can seem unstable, most of all where that element is among its competing phases.", "r²SCAN can give a metal moments that are too large, or that the real one lacks, and can choose the wrong order."], "caution": "The crystal's structure or ground state is in some doubt; see the notes after the results.", "structure": {"cell": {"a": 2.87, "c": 11.392}, "sites": [["Co", "2g", 0, 0, 0.1241], ["Co", "2g", 0, 0, 0.3782], ["Ga", "1c", 0.5, 0.5, 0], ["Ga", "2h", 0.5, 0.5, 0.2476], ["Ge", "1d", 0.5, 0.5, 0.5]], "relaxed_in": "r²SCAN", "starting_structure": "a calculated one from the Alexandria database"}, "values": {"plasma_frequency_eV": 4.46, "rms_fermi_velocity_1e5_m_per_s": 5.17, "resistivity_times_mean_free_path_1e-16_ohm_m2": 13.3, "lowest_plasma_frequency_eV": 2.92, "highest_plasma_frequency_eV": 5.06, "resistivity_times_mean_free_path_along_best_axis_1e-16_ohm_m2": 10.4, "resistivity_times_mean_free_path_along_worst_axis_1e-16_ohm_m2": 30.3, "spin_polarisation_of_current_percent": 22}, "ground_state": {"method": "r²SCAN", "program": "dft", "energy_above_hull_meV_per_atom": 52, "magnetic_order": "ferrimagnetic", "kind_of_order_is_decided_in_this_method": false}, "notes_on_the_results": {"notes": ["The plasma frequency is 5.06 eV in the ab plane and 2.92 along c, with a root mean square of 4.46.", "The resistivity times λ is 10.4 × 10⁻¹⁶ Ω m² in the ab plane and 30.3 along c, with a harmonic mean of 13.3.", "The mean plasma frequency is 3.48 eV for the majority spin and 2.79 eV for the minority spin, which add in squares. In these sums the two spins have 0.19 and 0.15 states per eV and atom, with root-mean-square velocities of 5.39 and 4.87 × 10⁵ m/s. With one relaxation time, the current's spin polarisation is 22%, in favour of the majority spin.", "The remaining notes are on the crystal's structure and ground state.", "The magnetic order is undecided, since the lowest states are too close to rank with confidence.", "In its magnetic order, a distortion shifts atoms by up to 0.01 Å, which is averaged out in the structure that is given."]}, "run_times": {"this_property": ["r²SCAN single point with band energies, 8 runs (8 atoms, 1,152 k-points, spin-polarised): from 17 s (bands at 320 k-points) to 41 s (bands at 654 k-points) on 16 vCPUs (AMD EPYC), summing to 4.1 min.", "BoltzTraP2, band interpolation and Boltzmann transport, 4 runs (8 atoms): from 9 s (13 bands, 90 irreducible k-points) to 22 s (14 bands, 1,309 irreducible k-points) on 4 vCPUs (AMD EPYC), summing to 51 s.", "Together these used 69 vCPU-minutes."]}}